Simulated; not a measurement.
{"material": "amorphous As₃₃Ag₁₇S₅₀", "nominal_atomic_percent": {"Ag": 17.0, "As": 33.0, "S": 50.0}, "how_its_cells_were_made": "The learned potential PET-MAD-S 1.6 cooled 6 melts of about 100 atoms (starting temperature 1100 to 1300 K) at 12 to 15 K/ps, under 1 GPa and with its pressure corrected to DFT's, to 45% of their starting temperature, and then to 300 K in a few ps. VASP, in r²SCAN+rVV10 without spin, then relaxed each glass's atoms and volume at 0 K. The melts were cooled under a load, which was chosen to bring six trial glasses near their measured densities. So fast a quench leaves more disorder than a real glass has, and the composition may really crystallise or unmix.", "cell": "Number 6 of 6. One cell's values scatter about the glass's.", "atoms_in_the_cell": {"Ag": 17, "As": 33, "S": 50}, "structure": {"method": "A learned potential's quench, last relaxed in r²SCAN+rVV10 by our DFT code.", "cubic_cell_side_angstrom": 13.261, "positions_angstrom": {"Ag": [[4.32, 12.44, 5.52], [2.96, 4.07, 0.66], [1.09, 4.69, 11.72], [6.9, 10.21, 13.0], [0.02, 9.36, 12.52], [5.31, 5.32, 1.65], [9.23, 6.1, 0.39], [11.25, 4.18, 13.11], [1.7, 4.56, 7.4], [4.31, 4.87, 9.8], [9.76, 2.74, 3.01], [7.72, 4.37, 4.56], [4.09, 7.89, 6.4], [11.23, 11.96, 10.09], [3.52, 1.36, 12.55], [7.4, 8.79, 10.45], [10.11, 8.21, 11.64]], "As": [[7.56, 1.21, 11.89], [7.42, 6.77, 7.24], [11.65, 3.71, 9.56], [5.11, 8.69, 3.17], [2.04, 7.4, 10.04], [5.8, 12.3, 10.03], [4.58, 2.29, 5.35], [12.71, 10.45, 6.15], [7.26, 0.92, 9.46], [8.67, 5.76, 10.34], [4.06, 12.05, 1.96], [0.71, 13.15, 12.54], [10.0, 11.13, 2.4], [11.82, 0.49, 7.12], [12.6, 8.88, 3.08], [10.89, 6.1, 3.44], [10.58, 0.48, 0.29], [0.25, 1.56, 2.03], [8.58, 9.29, 1.59], [11.65, 3.74, 5.86], [1.13, 13.25, 4.75], [6.87, 1.14, 2.59], [0.81, 9.42, 9.14], [2.32, 11.7, 9.81], [1.95, 2.09, 9.03], [7.65, 7.86, 3.56], [4.63, 6.74, 11.87], [5.44, 2.52, 8.79], [2.52, 7.42, 0.82], [1.57, 3.64, 4.23], [7.17, 3.66, 12.17], [9.54, 11.5, 4.9], [7.55, 10.47, 7.53]], "S": [[12.24, 9.34, 10.34], [2.01, 12.1, 6.41], [12.04, 5.33, 11.02], [7.52, 10.5, 5.26], [7.62, 11.25, 10.83], [5.63, 11.66, 7.78], [2.75, 3.02, 10.93], [12.49, 4.88, 7.69], [1.13, 9.13, 1.41], [10.37, 8.21, 0.73], [10.32, 2.19, 6.79], [3.4, 4.36, 5.35], [0.92, 12.71, 1.48], [6.33, 2.65, 6.69], [8.76, 3.67, 0.49], [9.8, 1.21, 11.55], [5.67, 3.0, 3.52], [12.09, 13.05, 4.9], [3.85, 8.57, 10.81], [7.6, 6.01, 2.45], [3.04, 6.51, 8.26], [4.93, 12.88, 0.14], [0.8, 0.12, 9.58], [11.59, 4.22, 2.48], [9.51, 7.6, 9.39], [1.17, 2.04, 5.81], [11.85, 12.08, 12.47], [3.82, 1.01, 8.3], [5.74, 12.59, 3.48], [4.06, 9.72, 4.72], [10.34, 12.33, 7.88], [12.94, 6.88, 4.09], [8.8, 12.45, 0.97], [6.75, 5.48, 9.05], [0.74, 10.12, 4.3], [6.26, 8.62, 7.99], [0.35, 8.54, 7.17], [8.45, 1.11, 4.13], [6.58, 7.35, 12.45], [13.18, 2.34, 13.25], [5.97, 6.13, 5.74], [4.84, 9.91, 1.28], [1.14, 5.73, 0.83], [5.36, 3.3, 0.22], [3.74, 6.86, 2.77], [2.44, 2.32, 2.54], [1.99, 11.19, 11.94], [10.75, 9.52, 5.32], [10.0, 5.28, 5.45], [9.45, 4.02, 9.07]]}}, "density": {"method": "The volume that VASP's r²SCAN+rVV10 gave after the learned potential's quench.", "known_error": "It was about 4% under the measured density in 32 chalcogenide glasses and films.", "g_per_cm3": 4.21}, "thermal_conductivity": {"method": "Calculated by the harmonic theory of Allen and Feldman, in r²SCAN+rVV10 without spin, by our plane-wave PAW DFT code. That relaxed the cell's atoms again at its volume, to 0.003 eV/Å, and found its force constants by perturbation theory, at 420 eV and Γ. They were interpolated to 4×4×4 wavevectors. The long-ranged forces of the Born charges are left out in this cell, where the filled and empty levels at that k-point, which may be a defect's, lie within 0.5 eV, and the levels there are smeared by 0.05 eV. A mode's diffusivity sums its couplings to the others by the heat flux, and we gave that sum's delta function a Gaussian's standard deviation of 0.49 meV, which is four spacings of the lower half of the modes. The modes have Bose–Einstein statistics, and the structure is frozen at every temperature. Anharmonicity, the long free paths of sound waves, any electrons' heat and a film's interfaces are left out.", "known_error": "It usually reads low, and it failed its check on changes. For about 35 chalcogenide glasses and films at room temperature, it gave a median of about 0.75 of the measured value, and 0.6 to 1.15 for eight in ten. Most bulk selenides read about 0.7, as did Ge₂Sb₂Te₅, the best-measured film, while one laboratory's films and two Te-rich glasses mostly read high. It followed the changes among bulk Ge–Ga–Se glasses, but among like tellurides it did worse than assuming none. Other temperatures are unchecked, and many such glasses soften or crystallise below 600 K.", "at_300_k_w_per_m_k": 0.219, "along_x_y_and_z_at_300_k_w_per_m_k": [0.196, 0.223, 0.239], "by_temperature_w_per_m_k": {"100 K": 0.188, "150 K": 0.205, "200 K": 0.213, "250 K": 0.217, "300 K": 0.219, "400 K": 0.222, "500 K": 0.223, "600 K": 0.224}}, "run_times": ["r²SCAN+rVV10 relaxation, perturbation theory and Allen–Feldman sums in our DFT code (100 atoms): 790 s on 16 vCPUs (AMD EPYC)."]}